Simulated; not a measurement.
{"formula": "K2GdF6", "space_group": "P-62m", "property": "relaxed structure and formation energy", "method": {"name": "r²SCAN", "program": "dft", "known_error": "On oxides and halides in our tests, it missed measured formation enthalpies by 0.07 eV per atom and volumes by 1% on average. Its competing phases and elements may have used any of our builds. Put on one zero, their energies agreed within 0.13 meV per atom in nine of ten, but about one magnetic run in fifty ended in another state."}, "notes": ["A learned potential took the relaxation's first steps, and DFT finished it. No distortion of lower symmetry was looked for, except any that an order of spins or orbitals brings, so the crystal may be unstable against one.", "The hull is built from a list of measured and predicted phases of these elements, in the same method. Most of those were relaxed by a learned potential and then loosely by DFT, which in a few left the potential's cell as it was.", "A label such as F1 counts that element's sites, in the structure's order.", "The formation energy is relative to bcc K, ferromagnetic hcp Gd and F₂ molecules.", "Its gap is called direct or indirect in the zone of the magnetic cell, which is 4 times as large as the crystal's primitive cell and folds its bands.", "r²SCAN can choose the wrong magnetic order, or give one to a crystal that really has none."], "caution": "Some of these results are doubtful; see the notes after them.", "values": {"formation_energy_eV_per_atom": -3.276, "energy_above_hull_meV_per_atom": 57, "cohesive_energy_eV_per_atom": 4.5, "band_gap_eV": 0.09, "gap_is_direct": false, "least_direct_gap_eV": 0.13, "density_g_per_cm3": 4.23, "volume_Å3_per_atom": 15.24, "magnetic_order": "antiferromagnetic", "kind_of_order_is_decided_in_this_method": false, "net_moment_μB_per_formula_unit": 0.0, "dimensions_of_bonding": 3, "is_polar": false, "nearest_neighbours_Å": {"Gd–F": 2.3, "K–F": 2.61}, "neighbours": {"K": "9 F (3 at 2.61 and 6 at 2.82 Å)", "Gd": "9 F (3 at 2.30 and 6 at 2.37 Å) [GdF₉ tricapped trigonal prism]", "F1": "2 Gd at 2.37 Å (100° apart) and 2 K at 2.61 Å", "F2": "1 Gd at 2.30 Å and 4 K at 2.82 Å"}, "shortest_distances_of_other_pairs_Å": {"K–K": 3.63, "Gd–Gd": 3.63}, "lowest_mixture_of_other_formulas": [{"formula": "KGdF4", "space_group": "Pnma", "share_of_atoms": 0.667, "formation_energy_eV_per_atom": -3.976, "structure_is_from": "the Materials Project"}, {"formula": "KF2", "space_group": "I4/mmm", "share_of_atoms": 0.333, "formation_energy_eV_per_atom": -2.048, "structure_is_from": "our own calculations"}], "energy_above_that_mixture_meV_per_atom": 57}, "structure": {"cell": {"a": 6.609, "c": 3.626}, "sites": [["K", "2c", "1/3", "2/3", 0], ["Gd", "1b", 0, 0, 0.5], ["F", "3f", 0.2299, 0, 0], ["F", "3g", 0.6515, 0, 0.5]], "relaxed_in": "r²SCAN", "before_relaxation": {"source": "a calculated one from the Alexandria database", "space_group": "P-62m", "cell": {"a": 6.716, "c": 3.692}, "sites": [["K", "2c", "1/3", "2/3", 0], ["Gd", "1b", 0, 0, 0.5], ["F", "3f", 0.2285, 0, 0], ["F", "3g", 0.6555, 0, 0.5]]}}, "notes_on_the_results": {"notes": ["Through its 9 F, Gd shares faces with 2 Gd. That count leaves out K.", "Learned potentials relaxed some other structures of this formula and put them higher, and DFT didn't calculate them, so one may still be lower. The nearest is in space group C2/c, and is estimated to lie about 10 meV per atom higher.", "The relaxed crystal is itself among the listed phases, one built by analogy with a form of K₂CeF₆.", "The magnetic order is undecided, since the lowest states are too close to rank with confidence.", "In its magnetic order, a distortion shifts atoms by up to 0.07 Å, which is averaged out in the structure that is given. Before that averaging, Gd has 9 F at 2.30 to 2.39 Å.", "In r²SCAN, a gap as narrow as this crystal's is often half the real one, or less."]}, "run_times": {"relaxation_and_ground_state": ["The learned potential PET-OMat, first guess at the structure, which DFT may not use (9 atoms): 8 s on 4 vCPUs (Intel Xeon).", "r²SCAN single point, 12 runs (spin-polarised): from 13 s (9 atoms, 225 k-points, light settings) to 39 s (9 atoms, 576 k-points, light settings) on 4 vCPUs (Intel Xeon), summing to 4.6 min.", "r²SCAN single point, 11 runs (spin-polarised): from 16 s (18 atoms, 180 k-points, light settings) to 5.8 min (36 atoms, 256 k-points) on 16 vCPUs (Intel Xeon), summing to 14 min.", "r²SCAN relaxation, 3 runs (spin-polarised): from 14 s (9 atoms, 360 k-points, 6 steps) to 2.9 min (36 atoms, 75 k-points, 8 steps) on 16 vCPUs (Intel Xeon), summing to 4.0 min.", "r²SCAN single point with band energies, 2 runs (36 atoms, 256 k-points, spin-polarised): 5.0 min (bands at 28 k-points) and 6.2 min (bands at 149 k-points) on 16 vCPUs (Intel Xeon).", "Together these used 8.2 vCPU-hours."]}}